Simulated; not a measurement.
{"formula": "EuWO4", "space_group": "I4_1/a", "property": "magnetocrystalline anisotropy and orbital moments", "method": {"name": "r²SCAN with spin–orbit coupling, by second variation with a local stand-in for r²SCAN's exchange–correlation kernel in the spins' response, and then self-consistently", "program": "dft", "known_error": "On insulators of Gd and Eu in our tests, the results that passed our checks missed the measured anisotropy by up to 0.4 meV for each such atom."}, "notes": ["The finest k-mesh has 1,000 points, with 101 empty bands and a smearing of 0.05 eV.", "The remaining notes are on the crystal's structure and ground state.", "r²SCAN can make the volume of a compound of divalent Eu 5% too small.", "r²SCAN puts europium's filled 4f states too high, so the real gap may be much wider than r²SCAN's.", "The ground state's two gaps alone don't show whether spin–orbit coupling has inverted the bands.", "With spin–orbit coupling a gap in r²SCAN is usually too narrow, unless the bands are inverted, so it needn't be nearer the real one than the gap without.", "r²SCAN can choose the wrong magnetic order, or give one to a crystal that really has none."], "caution": "The crystal's structure or ground state is in some doubt; see the notes after the results.", "values": {}, "structure": {"origin_choice": 2, "cell": {"a": 5.38, "c": 11.735}, "sites": [["Eu", "4a", 0, 0.25, 0.125], ["W", "4b", 0, 0.25, 0.625], ["O", "16f", 0.147, 0.012, 0.7085]], "relaxed_in": "r²SCAN", "starting_structure": "a calculated one from the Open Quantum Materials Database"}, "ground_state": {"method": "r²SCAN", "program": "dft", "energy_above_hull_meV_per_atom": 0, "magnetic_order": "ferromagnetic"}, "notes_on_the_results": {"notes": ["None of the figures below is given as a value, since in r²SCAN Eu's f shell has an orbital moment of 0.19 μB against its spin, so it isn't just half filled, and semilocal functionals misjudge f levels that lie so near the Fermi level.", "Spin–orbit coupling is added to the collinear state by second variation, and then self-consistently. In r²SCAN the spin moments within atomic spheres are Eu 6.66, W 0.06 μB. The net spin moment gives μ₀M = 0.96 T. Without spin–orbit coupling, and on a rough k-mesh, the gap is about 0.3 eV. With the coupling, the narrowest in the self-consistent runs is 0.10 eV.", "The easy axis comes out as c. Spins at right angles to it, along [110], cost 1.20 meV per magnetic atom more, so K = 2.27 MJ/m³, to within about 0.10 from the k-points and their smearing.", "Orbital moments within atomic spheres, in second variation, with the spins along c and then along [110], and positive where parallel to the atom's spin: Eu −0.191 and −0.175; W −0.012 and −0.025 μB.", "The remaining notes are on the crystal's structure and ground state.", "Learned potentials relaxed some other structures of this formula and put them higher, and DFT didn't calculate them, so one may still be lower."]}, "run_times": {"this_property": ["r²SCAN single point with force-theorem magnetic anisotropy (12 atoms, 5×5×5 k-mesh, spin-polarised): 67 s on 4 vCPUs (Intel Xeon).", "r²SCAN single point with force-theorem magnetic anisotropy (12 atoms, 5×5×5 k-mesh, 10×10×10 k-mesh for the non-self-consistent bands, spin-polarised): 65 s on 16 vCPUs (Intel Xeon).", "pymatgen, Ewald sums of magnetic dipoles: 1 s on 4 vCPUs (AMD EPYC).", "r²SCAN+SOC single point, 2 runs (12 atoms, 10×10×10 k-mesh): 6.8 to 9.6 min each on 16 vCPUs (Intel Xeon).", "Together these used 4.7 vCPU-hours."]}}